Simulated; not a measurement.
{"formula": "V2IrPd", "space_group": "P4/mmm", "property": "plasma frequency and Fermi velocity", "method": {"name": "r²SCAN", "program": "The DFT code and BoltzTraP2 26.3.1", "known_error": "In our tests on 28 metals, its plasma frequencies missed the measured ones by 13% in the median and were mostly too high, most of all in the magnets Fe and FeSn, at 1.7 and 2.6 times the measured."}, "notes": ["BoltzTraP2 interpolated the bands from 175 irreducible k-points. The sums over the Fermi surface are at 300 K, without spin–orbit coupling. The plasma frequency is Drude's, unscreened. All electrons are taken to have one mean free path λ, which isn't calculated. Correlations that make electrons heavier are left out.", "These are the figures of the magnetic order that is given, and can change much with that order.", "The remaining notes are on the crystal's structure and ground state.", "r²SCAN can give a metal moments that are too large, or that the real one lacks, and can choose the wrong order."], "values": {"plasma_frequency_eV": 4.52, "rms_fermi_velocity_1e5_m_per_s": 3.86, "resistivity_times_mean_free_path_1e-16_ohm_m2": 11.0, "lowest_plasma_frequency_eV": 3.95, "highest_plasma_frequency_eV": 4.78, "resistivity_times_mean_free_path_along_best_axis_1e-16_ohm_m2": 9.78, "resistivity_times_mean_free_path_along_worst_axis_1e-16_ohm_m2": 14.6}, "structure": {"cell": {"a": 2.728, "c": 7.507}, "sites": [["V", "2g", 0, 0, 0.2402], ["Ir", "1c", 0.5, 0.5, 0], ["Pd", "1d", 0.5, 0.5, 0.5]], "relaxed_in": "r²SCAN", "starting_structure": "a calculated one from the Alexandria database"}, "ground_state": {"method": "r²SCAN", "program": "dft", "energy_above_hull_meV_per_atom": 77, "magnetic_order": "antiferromagnetic"}, "notes_on_the_results": {"notes": ["The plasma frequency is 4.78 eV in the ab plane and 3.95 along c, with a root mean square of 4.52. On their own k-mesh, these sums have 0.73 states per eV and atom at the Fermi level.", "The resistivity times λ is 9.78 × 10⁻¹⁶ Ω m² in the ab plane and 14.6 along c, with a harmonic mean of 11.0."]}, "run_times": {"this_property": ["r²SCAN single point with band energies, 3 runs (8 atoms, 1,944 k-points, spin-polarised): from 25 s (bands at 75 k-points) to 37 s (bands at 320 k-points) on 16 vCPUs (AMD EPYC), summing to 88 s.", "BoltzTraP2, band interpolation and Boltzmann transport, 2 runs (8 atoms, 18 bands): 7 s (75 irreducible k-points) and 8 s (175 irreducible k-points) on 4 vCPUs (AMD EPYC).", "Together these used 24 vCPU-minutes."]}}